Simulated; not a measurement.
{"formula": "Li4CrMoO6", "space_group": "C2", "property": "refractive index and optical absorption", "method": {"name": "r²SCAN+U by independent particles, moved to HSE06's gap, without excitons, local fields, phonons or spin–orbit coupling", "program": "dft", "known_error": "We have no test on magnets, and in our tests on 54 other crystals with direct gaps over 1.2 eV, it missed the refractive index measured below the gap by 3% on average."}, "notes": ["In a magnet one shift for all transitions is crude, and those within an ion's own shell, which colour many such crystals, are missing.", "The onsets share the error of HSE06's gap. In our tests on 44 magnetic insulators of 3d metals, HSE06 missed the measured gap, mostly an edge of absorption, by 0.7 eV on average, and was usually too wide.", "The remaining notes are on the crystal's structure and ground state.", "The gap in r²SCAN+U may be too narrow, but a U on Mo or W can also open a gap in a crystal that is really a metal.", "r²SCAN+U can choose the wrong magnetic order, or give one to a crystal that really has none."], "caution": "Some of these results are doubtful; see the notes after them.", "values": {"refractive_index_at_long_wavelengths": 2.16, "electronic_permittivity": 4.67, "refractive_index_at_589_nm": 2.38, "refractive_index_at_589_nm_by_polarisation": {"at 32° from c": 2.15, "at 13° from a": 2.48, "along b": 2.51}, "birefringence_at_long_wavelengths": 0.204, "birefringence_at_589_nm": 0.366, "abbe_number": null, "onset_of_direct_absorption_at_1_per_μm_eV": 2.1, "onset_above_band_gap_eV": 0.08, "onset_of_direct_absorption_at_10_per_μm_eV": 3.21, "direct_absorption_at_589_nm_per_μm": 1.1, "efficiency_of_an_ideal_solar_cell_0.5_μm_thick_by_direct_absorption_percent": 14.8}, "structure": {"cell": {"a": 5.043, "b": 8.856, "c": 5.06, "beta": 108.49}, "sites": [["Li", "2a", 0, 0, 0], ["Li", "2a", 0, 0.3155, 0], ["Li", "2a", 0, 0.6324, 0], ["Li", "2b", 0, 0.1452, 0.5], ["Cr", "2b", 0, 0.4887, 0.5], ["Mo", "2b", 0, 0.8156, 0.5], ["O", "4c", 0.2287, 0.651, 0.737], ["O", "4c", 0.2422, 0.8274, 0.2772], ["O", "4c", 0.2479, 0.4769, 0.2665]], "relaxed_in": "r²SCAN+U (U = 1 eV on Cr and 2.7 eV on Mo)", "starting_structure": "a calculated one from the Open Quantum Materials Database"}, "ground_state": {"method": "r²SCAN+U", "program": "dft", "energy_above_hull_meV_per_atom": 21, "magnetic_order": "antiferromagnetic"}, "notes_on_the_results": {"notes": ["Every transition is moved up by 0.41 eV, which makes the least direct gap 2.07 eV, as in HSE06. The band gap in HSE06 is 2.03 eV, and without phonons nothing is absorbed between the two.", "The transition across r²SCAN+U's least direct gap is forbidden or nearly so: its Kane energy 2|p|²/m is under 0.01 eV. No transition at that point up to 3.0 eV higher has a mean Kane energy of 1 eV.", "Some polarisation reaches 1 per μm at 2.08 eV, but from 2.38 to 2.54 eV none does, and only at 2.67 eV do they all. The first polarisation lies along b and the last perpendicular to the bc plane, 90° apart. In between, the strongest absorption falls back to 0.03 per μm, at 2.45 eV.", "Up to 9 eV, the mean ε₂, smoothed by 0.1 eV, has 7 peaks, of which the lowest in energy and the most prominent are 0.52 at 2.2 eV, 4.2 at 4.7 eV, 4.5 at 6.7 eV and 4.2 at 7.5 eV.", "Light of 589 nm lies above the direct gap, so the index there is the real part of a complex one, which we haven't tested and which can change fast with the wavelength. The mean index rises by 0.0654 from 656 to 486 nm, for an Abbe number of 21.2, which doesn't count, since the crystal absorbs at or near those wavelengths.", "Sunlight (AM1.5G) offers 14.0 mA/cm² above the band gap of 2.03 eV, of which a film 500 nm thick on a mirror, with no reflection at its front, absorbs 9.4. With only the radiative loss of a perfect absorber with that gap, a film's efficiency would be 14.8%.", "A weaker band lies below the main absorption, and the onset at 1 per μm may be either's.", "HSE06 can hold up moments and open a false gap in a compound of a 4d or 5d metal that is really a metal, as many ruthenates and molybdates are."]}, "run_times": {"this_property": ["HSE06 single point with band energies, 2 runs (24 atoms, 32 k-points, bands at 2 k-points, spin-polarised): 36 to 39 s each on 16 vCPUs.", "PBEsol+U single point, 2 runs (24 atoms, 12 k-points, spin-polarised): 10 to 16 s each on 4 vCPUs (Intel Xeon).", "PBEsol+U search for the lowest filling of the orbitals (24 atoms, 12 k-points, spin-polarised, light settings): 2.0 min on 4 vCPUs (Intel Xeon).", "r²SCAN+U single point with independent-particle optics (24 atoms, 225 k-points, 151 bands, k·p interpolation between the k-points, spin-polarised): 2.3 min on 16 vCPUs (Intel Xeon).", "r²SCAN+U single point with independent-particle optics (24 atoms, 225 k-points, 1 k-point for the optics, 51 empty bands, spin-polarised): 69 s on 16 vCPUs (Intel Xeon).", "Together these used 86 vCPU-minutes."]}}